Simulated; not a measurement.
{"formula": "LaFeB", "space_group": "P4/nmm", "property": "electric field gradients and quadrupole couplings", "method": {"name": "r²SCAN+rVV10", "program": "dft", "known_error": "In our tests on 74 crystals, none a known magnet or with a U, 83 quadrupole couplings lay typically 10% from the measured ones, but small ones can be far off, and in four salts with nearly degenerate d orbitals Fe's Mössbauer splittings were mostly 1.6 to 3 times too large."}, "notes": ["The gradients are for atoms at rest. Vzz is the tensor's principal value of largest size. A coupling is the size of eQVzz/h, for the isotope's tabulated quadrupole moment Q (Stone, IAEA, INDC(NDS)-0833, 2021).", "The gradients are those of the magnetic state, whose order, uneven filling of the orbitals or slight distortion can give a site a gradient or an asymmetry that the structure's symmetry forbids. Where it makes a site's atoms differ, the largest is given. An NQR line leaves out the hyperfine field of that order, which would split it.", "The remaining notes are on the crystal's structure and ground state.", "r²SCAN puts the magnetic metals Cr, Fe and Co too low in energy beside many of their compounds, so one that has been made can seem unstable, most of all where that element is among its competing phases.", "r²SCAN+rVV10 can give a metal moments that are too large, or that the real one lacks, and can choose the wrong order."], "caution": "Some of these results are doubtful; see the notes after them.", "structure": {"origin_choice": 2, "cell": {"a": 3.445, "c": 9.234}, "sites": [["La", "2c", 0.25, 0.25, 0.2915], ["Fe", "2a", 0.75, 0.25, 0], ["B", "2c", 0.25, 0.25, 0.8714]], "relaxed_in": "r²SCAN+rVV10", "starting_structure": "a calculated one, made by putting other elements into a structure from the Materials Project or the Crystallography Open Database and relaxing it with the learned potential PET-OMat"}, "values": {"sites": {"La": {"Vzz_1e21_V_per_m2": -19.8, "asymmetry": 0.0, "isotope": "139La", "quadrupole_coupling_size_MHz": 98.7, "highest_NQR_line_MHz": 21.1}, "Fe": {"Vzz_1e21_V_per_m2": 0.43, "asymmetry": 0.0}, "B": {"Vzz_1e21_V_per_m2": 0.15, "asymmetry": 0.0, "Vzz_axis": "along c", "isotope": "11B", "quadrupole_coupling_size_MHz": 0.149, "highest_NQR_line_MHz": 0.075}}}, "ground_state": {"method": "r²SCAN+rVV10", "program": "dft", "energy_above_hull_meV_per_atom": 42, "magnetic_order": "antiferromagnetic"}, "notes_on_the_results": {"notes": ["By Löwdin's projections, B's p orbital along the axis of Vzz holds 0.90 electrons, and the two across it 0.89 each on average. These counts move charge from anions to cations, so they compare only between sites with like neighbours, and to about 0.03 electron. In our tests an imbalance of under 0.2 electron followed the gradient poorly.", "At La and Fe, a coarser mesh of k-points may change the gradient by up to a quarter, or by 0.04 × 10²¹ V/m² where it is small.", "The remaining notes are on the crystal's structure and ground state.", "The crystal's relaxation moved far from the starting structure."]}, "run_times": {"this_property": ["r²SCAN+rVV10 single point with electric field gradients, 2 runs (12 atoms, spin-polarised): 25 s (392 k-points) and 31 s (900 k-points) on 16 vCPUs (AMD EPYC).", "r²SCAN+rVV10 single point (12 atoms, 392 k-points, spin-polarised): 27 s on 16 vCPUs (AMD EPYC).", "Together these used 22 vCPU-minutes."]}}